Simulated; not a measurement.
{"formula": "La12Rh6Sn", "space_group": "Im-3", "property": "electric field gradients and quadrupole couplings", "method": {"name": "r²SCAN", "program": "dft", "known_error": "In our tests on 74 crystals, 83 quadrupole couplings of various elements lay typically 10% from the measured ones, and within 25% four times in five, though small ones can be far off."}, "notes": ["The gradients are for atoms at rest. Vzz is the tensor's principal value of largest size. A coupling is the size of eQVzz/h, for the isotope's tabulated quadrupole moment Q (Stone, IAEA, INDC(NDS)-0833, 2021).", "Spin–orbit coupling is left out, which can move the gradients at and beside Sn. In our tests it moved some heavy elements' by next to nothing, and Bi's in Bi₂Se₃ by over half."], "caution": "Some of these results are doubtful; see the notes after them.", "structure": {"cell": {"a": 10.372}, "sites": [["La", "24g", 0, 0.1828, 0.3111], ["Rh", "12e", 0.1394, 0, 0.5], ["Sn", "2a", 0, 0, 0]], "relaxed_in": "r²SCAN", "starting_structure": "a calculated one from the Alexandria database"}, "values": {"sites": {"La": {"Vzz_1e21_V_per_m2": -7.68, "asymmetry": 0.48, "Vzz_axis": "at 81° to its shortest bond (to Rh)", "isotope": "139La", "quadrupole_coupling_size_MHz": 38.2, "highest_NQR_line_MHz": 8.0}, "Rh": {"Vzz_1e21_V_per_m2": 12.7, "asymmetry": 0.81}, "Sn": {"Vzz_1e21_V_per_m2": 0.0}}}, "ground_state": {"method": "r²SCAN", "program": "dft", "energy_above_hull_meV_per_atom": 23, "magnetic_order": "none"}, "notes_on_the_results": {"notes": ["At Rh, a coarser mesh of k-points may change the gradient by up to a quarter, or by 0.04 × 10²¹ V/m² where it is small.", "Where the asymmetry is near 1, Vzz's sign and axis say little."]}, "run_times": {"this_property": ["r²SCAN single point with electric field gradients, 2 runs (19 atoms): 13 s (6×6×6 k-mesh) and 18 s (7×7×7 k-mesh) on 16 vCPUs (Intel Xeon)."]}}